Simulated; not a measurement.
{"formula": "Rb2KThF8", "space_group": "I-4m2", "property": "refractive index and optical absorption", "method": {"name": "r²SCAN by independent particles, moved to HSE06's gap, without excitons, local fields, phonons or spin–orbit coupling", "program": "dft", "known_error": "Our tests don't cover a spectrum that fails its checks."}, "notes": ["Optical spectrum by independent particles, in the DFT code with r²SCAN, without excitons, local fields, phonons or spin–orbit coupling. Every transition is moved up by 0.31 eV, which makes the least direct gap 0.37 eV, as in HSE06. That is also its band gap.", "Coordinates of k are in the reciprocal axes of the conventional cell.", "The remaining notes are on the crystal's structure and ground state.", "By the formula's charges, its anions' p bands have holes, which r²SCAN tends to spread too far. A real crystal would probably trap those, on single anions or between two, and so have a wider gap.", "r²SCAN can choose the wrong magnetic order, or give one to a crystal that really has none."], "caution": "Some of these results are doubtful; see the notes after them.", "structure": {"cell": {"a": 6.288, "c": 11.934}, "sites": [["Rb", "2a", 0, 0, 0], ["Rb", "2c", 0, 0.5, 0.25], ["K", "2b", 0, 0, 0.5], ["Th", "2d", 0, 0.5, 0.75], ["F", "16j", 0.2113, 0.2797, 0.6387]], "relaxed_in": "r²SCAN", "starting_structure": "a calculated one from the Alexandria database"}, "values": {"refractive_index_at_589_nm": null, "onset_of_direct_absorption_at_1_per_μm_eV": null}, "ground_state": {"method": "r²SCAN", "program": "dft", "energy_above_hull_meV_per_atom": 74, "magnetic_order": "ferromagnetic", "kind_of_order_is_decided_in_this_method": false}, "notes_on_the_results": {"notes": ["The unshifted direct gap is under 0.15 eV. The dipoles grow as one over that gap, and a shift doesn't shrink them, so the absorption near the edge can be far too high. So none of the figures in these notes is given as a value.", "The transition across r²SCAN's least direct gap, at the zone-boundary point k = (0, 0, 1), is forbidden or nearly so: its Kane energy 2|p|²/m is under 0.01 eV. No transition at that point up to 3.0 eV higher has a mean Kane energy of 1 eV. But absorption is strong just above that gap, from transitions at other k-points, so this one doesn't describe the edge, which is given no Kane energy.", "Averaged over polarisations, absorption reaches 1 per μm (10⁴ cm⁻¹) at 0.37 eV, which is at the band gap of 0.37 eV, and 10 per μm at 0.43 eV. At 589 nm (2.10 eV) it is 0.91 per μm.", "The polarisations' onsets lie close together: their spread, from where one reaches 1 per μm to where all do, is 0.01 eV.", "Up to 7 eV, the mean ε₂, smoothed by 0.1 eV, has peaks of 17 at 0.5 eV, 0.23 at 1.6 eV and 1.0 at 2.4 eV.", "With the ions held, the mean permittivity is 9.69 in the static limit, for a long-wave index of 3.11 and a birefringence of 0.383. At 589 nm the mean refractive index is 1.40 (1.37 across c and 1.47 along c), with a birefringence of 0.105. That photon's energy lies above the direct gap, so the index there is the real part of a complex one, and can change fast with the wavelength. The mean index doesn't rise from 656 nm to 486, where it is 1.26 and 1.07, so it has no Abbe number.", "Sunlight (AM1.5G) offers 67.3 mA/cm² above the band gap of 0.37 eV, of which a film 500 nm thick on a mirror, with no reflection at its front, absorbs 45.7. With only the radiative loss of a perfect absorber with that gap, the film's efficiency would be 5.3%.", "The shift exceeds the gap that it corrects, so the strength of the absorption near the edge is uncertain. In a magnet one shift for all transitions is crude, and those within an ion's own shell, which colour many such crystals, are missing.", "The remaining notes are on the crystal's structure and ground state.", "The magnetic order is undecided, since a rougher run with opposed spins, which are slight within the atomic spheres, ended near or below parallel spins and wasn't followed up."]}, "run_times": {"this_property": ["HSE06 single point with band energies, 2 runs (12 atoms, 32 k-points, bands at 3 k-points, spin-polarised): 86 s to 1.7 min each on 16 vCPUs (Intel Xeon).", "r²SCAN single point with independent-particle optics (12 atoms, 432 k-points, 106 bands, k·p interpolation between the k-points, spin-polarised): 63 s on 16 vCPUs (Intel Xeon).", "r²SCAN single point with independent-particle optics (12 atoms, 432 k-points, 1 k-point for the optics, 27 empty bands, spin-polarised): 76 s on 16 vCPUs (Intel Xeon).", "Together these used 87 vCPU-minutes."]}}